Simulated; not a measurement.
{"formula": "Sb4Se3S3", "space_group": "P2_1/m", "property": "point defect", "of": {"defect": "S vacancy", "site": ["S", "2e", 0.0586, 0.25, 0.8836]}, "method": {"name": "HSE06 supercell at one k-point, with the atoms relaxed from where r²SCAN+rVV10 left them after a search in PBEsol, and corrected for its size, with r²SCAN+rVV10's changes of energy in a larger supercell of 120 atoms", "program": "VASP 6.6.1, with our DFT code for the band gap and the permittivities, and pydefect 0.10.1 for the correction", "known_error": "Seven anion vacancies' levels were 0.5 eV from measured ones on average; those tests had no larger supercell and no relaxation in the hybrid."}, "notes": ["Only the nearest neighbours are listed, so longer bonds may be left out. An element's sites are numbered in the order in which the structure lists them.", "The remaining notes are on the crystal's structure and ground state.", "Without spin–orbit coupling, a narrow gap in r²SCAN+rVV10 of a compound of Sb, Te, Hg or Tl can be too wide as well as too narrow."], "values": {"host_band_gap_eV": 1.57, "stable_charges": [2, -2], "further_charges_may_be_stable": true, "transition_levels": [{"charges": "+2/-2", "above_valence_band_eV": 1.19, "below_conduction_band_eV": 0.38}]}, "structure": {"cell": {"a": 11.366, "b": 3.913, "c": 11.876, "beta": 91}, "sites": [["Sb", "2e", 0.0246, 0.25, 0.3555], ["Sb", "2e", 0.4655, 0.25, 0.858], ["Sb", "2e", 0.6762, 0.25, 0.5312], ["Sb", "2e", 0.8296, 0.25, 0.0269], ["Se", "2e", 0.443, 0.25, 0.3698], ["Se", "2e", 0.697, 0.25, 0.2094], ["Se", "2e", 0.817, 0.25, 0.7128], ["S", "2e", 0.0586, 0.25, 0.8836], ["S", "2e", 0.1237, 0.25, 0.5415], ["S", "2e", 0.3784, 0.25, 0.0462]], "relaxed_in": "r²SCAN+rVV10", "starting_structure": "an ordered model of a disordered alloy, made by putting other elements into a structure from the Materials Project or the Crystallography Open Database and relaxing it with the learned potential PET-OMat"}, "ground_state": {"method": "r²SCAN+rVV10", "program": "our DFT code", "energy_above_hull_meV_per_atom": 1, "magnetic_order": "none"}, "notes_on_the_results": {"notes": ["Charges from +2 to −2 were calculated, in a supercell of 60 atoms whose images lie 11.4 Å apart. There, at one mean-value k-point, away from Γ, VASP relaxed 28 defect structures with PBEsol, and then, with r²SCAN+rVV10, the best at each charge that the defect held. A relaxation stops, often at its first step in the second functional, once it is predicted to gain under 4 meV more in the first or 8 meV in the second, and that gain is counted. One that runs out of steps may have up to 50 meV left. The size correction (after Kumagai and Oba) uses a static permittivity taken as 12 to 94 by axis. In our DFT code's perturbation theory with r²SCAN a polar vibration is too near zero in frequency to fix the permittivity, and that vibration is taken as real and very soft. Each of three sites of S had its own search through the charges. The numbers here are for the site S1, on which the defect costs least in r²SCAN+rVV10, to within 0.1 eV, in mid-gap.", "VASP then relaxed the perfect cell and five of the defect's structures in HSE06, on the same lattice but without dispersion forces. The perfect cell's atoms moved by up to 0.05 Å, which gained 0.25 eV, and the defect's structures were given the same moves beforehand. The valence-band top is the perfect cell's highest level, moved by r²SCAN's step from its k-point to the true top. The gap of 1.57 eV is HSE06's by our DFT code on r²SCAN's structure, plus the 0.03 eV by which relaxing widened it at the cell's k-point. These values leave out spin–orbit coupling, which narrows the ground state's gap by 0.04 eV.", "With r²SCAN+rVV10, VASP also relaxed the states that are stable or nearly so in a larger supercell, of 120 atoms whose images lie 16.3 Å apart, and corrected them likewise. That changed their energies by −0.02 eV at +2, −0.01 eV at +1, −0.01 eV at 0, −0.01 eV at −1 and +0.09 eV at −2. HSE06 wasn't run in that cell, and its energies at those charges are given the same changes.", "As the Fermi level rises through the gap, the defect's charge goes from +2 to −2. (+2/−2) lies 1.19 eV above the valence-band top and 0.38 eV below the conduction-band bottom. It takes more than one electron at once, but there the charge +1 lies 0.06 eV higher, 0 lies 0.05 eV higher and −1 lies 0.07 eV higher, so near that a negative U isn't shown.", "Counting from the valence-band top, the study from r²SCAN+rVV10's energies, in HSE06's gap of 1.54 eV on r²SCAN's structure, has (+2/−2) at 1.08 eV.", "At a charge of +2, its 2 nearest Sb (at first 2.53 Å away) move about 0.4 Å outwards. At a charge of −2, one Sb atom nearby moves 1.5 Å towards the site, and then has 1 Se at 2.61 Å and 2 Sb at 3.00 to 3.05 Å.", "At a charge of 0 it can rearrange, but the best such structure that was found misses being stable by 0.05 eV where it comes nearest: its 2 nearest Sb (at first 2.53 Å away) move about 0.15 Å inwards.", "The defect's own relaxation in HSE06 gained 0.04 eV at +2, 0.04 eV at +1, 0.16 eV at 0, 0.15 eV at −1 and 0.17 eV at −2.", "The following capture's numbers are only for information, and aren't settled, since one of its two states isn't counted as stable. At a charge of −2 the defect can capture a hole from the valence-band top, which frees 1.12 eV. The atoms then move, by 9.1 amu^½ Å in mass-weighted distance, and give 0.55 eV to phonons, so the emission peaks at 0.57 eV. Of that relaxation, 0.08 eV is the correction for the cell's size, mostly for the ions' polarisation beyond it. The motion and its forces are only those within the cell. By the forces that set off that motion, the phonons' mean energy is 14 meV, and so the Huang–Rhys factor is 40. That makes the band 0.20 eV wide at half its height in the cold, and 0.40 eV at 300 K. The two states' parabolas cross 0.15 eV up, which is the classical barrier to capture without light. Any error in HSE06's gap passes into these energies. This capture is at the level (−1/−2), 1.12 eV above the valence-band top and 0.45 eV below the conduction-band bottom. That isn't among the levels above, since the state at a charge of −1 misses being stable by 0.07 eV where it comes nearest. In that state, with one unpaired electron and 58% of the atoms' spin on one Sb, one Sb atom nearby moves 1.7 Å towards the site, and then has 1 Se at 2.59 Å and 1 Sb at 2.97 Å.", "The levels on the other sites are only for information, and are from r²SCAN+rVV10's energies in the first supercell, counted from HSE06's valence-band top. On S2 it costs 0.43 eV more in mid-gap, and has (+2/0) unsettled at 0.75 eV. On S3 it costs 0.44 eV more in mid-gap, and has (+2/0) at 0.72 eV. Another site is within 0.1 eV of the cheapest somewhere in the gap, and its donor, acceptor and deepest levels may differ from the reported site's by over 0.25 eV, so the real crystal may have both sites' levels. So a lower state on another site may have been missed."]}, "run_times": {"this_property": ["Our DFT code, r²SCAN single point (20 atoms, 20 k-points): 14 s on 4 vCPUs (AMD EPYC).", "Our DFT code, r²SCAN single point (20 atoms, 84 k-points): 10 s on 16 vCPUs (AMD EPYC).", "Our DFT code, r²SCAN single point with band energies, 4 runs (20 atoms): from 9 s (48 k-points, bands at 4 k-points) to 18 s (20 k-points, bands at 66 k-points) on 16 vCPUs, summing to 48 s.", "Our DFT code, HSE06 single point with band energies (20 atoms, 36 k-points, bands at 8 k-points): 70 min on 32 vCPUs (AMD EPYC).", "Our DFT code, r²SCAN DFPT Γ-point phonons, permittivity and Born charges with their ground state (20 atoms, 48 k-points, 48-point k-mesh for the density and further k-points of its own for the field's response): 5.3 min on 16 vCPUs (AMD EPYC).", "Our DFT code, r²SCAN DFPT Γ-point phonons with their ground state (20 atoms, 162 k-points): 3.2 min on 16 vCPUs (AMD EPYC).", "pydefect, finite-size charge corrections, 40 runs: 2 to 7 s each on 4 vCPUs, summing to 1.8 min.", "Its runs, timed or not, include those on the perfect crystal, and the semilocal search for the defect's structures."]}}